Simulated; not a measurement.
{"formula": "La2BiO2", "space_group": "I4/mmm", "property": "phonon-limited electrical resistivity", "method": {"name": "An attempt at harmonic phonons and their coupling to the electrons by linear response in PBEsol, with spin–orbit coupling, and then at the Boltzmann equation, whose result our own script scales to the converged plasma energy", "program": "dft"}, "notes": ["The second relaxation has no spin–orbit coupling.", "It's in PBEsol since the DFT code's linear response in r²SCAN doesn't take spin–orbit coupling."], "caution": "Some of these results are doubtful; see the notes after them.", "values": {"resistivity_300K_microohm_cm": null}, "structure": {"cell": {"a": 4.077, "c": 14.239}, "sites": [["La", "4e", 0, 0, 0.3353], ["Bi", "2a", 0, 0, 0], ["O", "4d", 0, 0.5, 0.25]], "relaxed_in": "r²SCAN", "starting_structure": "a calculated one from the Materials Project"}, "ground_state": {"method": "r²SCAN", "program": "dft", "energy_above_hull_meV_per_atom": 0, "magnetic_order": "none"}, "notes_on_the_results": {"notes": ["No value is given. Its phonons are real at the calculated wavevectors but come out imaginary between them, as they do in a crystal that is nearly unstable, or on a mesh that is too coarse. There were 3 runs, in which the phonons' mesh, the k-points and the Fermi surface's mesh stood for supercells of the following widths. At 11, 33 and 89 Å, some phonons came out imaginary between the calculated wavevectors, and λ was 0.34. At 14, 28 and 112 Å, some phonons came out imaginary between the calculated wavevectors, and λ was 0.43. At 16, 32 and 97 Å, the run couldn't be completed.", "The run's numbers follow all the same. They may be far off.", "The DFT code relaxed the crystal again in PBEsol, where its volume is 3.4% smaller. Linear response gave its harmonic phonons and their coupling to the electrons, with spin–orbit coupling, on a mesh that stands for a supercell 14 Å wide. The electrons' smearing of 0.4 eV, with which the phonons were calculated, can hide a weak charge-density wave. For the sums over the Fermi surface, the phonons and their coupling were interpolated onto a much denser mesh.", "By the Boltzmann equation, phonons give a perfect crystal 61.3 μΩ cm at 300 K, as the inverse of its mean conductivity. It is 41.2 in the plane of a and b, and 2640 along c.", "Carriers, in PBEsol: a plasma energy of 3.42 eV, 0.18 states per eV per atom at the Fermi level, and a root mean square speed of 0.76 × 10⁶ m/s. The plasma energy is a root mean square over directions. It is 4.18 in the plane of a and b, and 0.433 along c.", "Scattering: λ = 0.43, and λ_tr = 0.61 with each collision counted by how much it turns the current. Half of λ_tr comes from phonons under 4.5 meV. The lifetime, by Drude's formula, is 6.82 fs.", "In μΩ cm, the resistivity is 1207 λ_tr over the square of the plasma energy in eV, times 0.99 for how fully 300 K excites the phonons, and times 0.98 for the rest: the current favours the states that scatter least, and the bands change within kT of the Fermi level. With only the temperature and the phonons' excitation changed, as in Ziman's formula, it rises by 0.339% per K at 300 K, and falls to 15 μΩ cm at 77 K, where that formula errs high. Half of the resistivity at 77 K comes from phonons under 4.4 meV.", "The mean free path, weighted by the current, is 4.96 nm. A square wire 8 nm wide along a, the best of three directions at right angles, would have 44.8 μΩ cm, if its walls scatter every electron diffusely. Wires in other directions may differ: in our two tests on cubic metals, they gave up to 7% more in NiAl, and about twice as much in ReO₃.", "By Drude's formula, the resistivity is scaled from the plasma energy on the Fermi surface's mesh to the converged one. The mean free path isn't scaled, and its change with the mesh isn't given. With an eighth of the points on the mesh for the Fermi surface, the resistivity comes out 4% lower, and changes by up to 4% along single directions, and the wire's differs by under 1%. The full mesh's density of states is within 3% of the converged one. These numbers are from the run at 14, 28 and 112 Å. The phonons were calculated directly at none of the wavevectors that would double the primitive cell, so an instability there could be missed. The usual correction of the interpolated phonons, from the Fermi surface's mesh, couldn't be had, so they are interpolated plainly, which can put λ a fifth or more off."], "on_the_method": {"known_error": "In our tests on 16 heavy metals it gave 0.6 to 1.3 times the measured resistivities, and typically 0.85 times. Those runs had passed the checks that this one failed."}}, "run_times": {"this_property": ["PBEsol single point, 2 runs (5 atoms): 5 s (72 k-points) and 8 s (800 k-points) on 4 vCPUs (AMD EPYC).", "PBEsol relaxation (5 atoms, 400 k-points, 6 steps): 12 s on 4 vCPUs (AMD EPYC).", "PBEsol+SOC DFPT electron–phonon coupling with its ground state, Boltzmann resistivity and Eliashberg equations, 2 runs (5 atoms): 36 min (243 k-points, 9-point q-mesh, 4,608-point fine k- and q-mesh) and 3.0 h (200 k-points, 25-point q-mesh, 12,800-point fine k- and q-mesh) on 60 vCPUs (Intel Xeon).", "PBEsol+SOC DFPT electron–phonon coupling with its ground state, Boltzmann resistivity and Eliashberg equations, unfinished (5 atoms, 256 k-points, 32-point q-mesh): 20 h on 60 vCPUs (Intel Xeon).", "Together these used 1414 vCPU-hours."]}}